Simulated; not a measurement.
{"formula": "ScHf3Zn8", "space_group": "P3m1", "property": "magnetic moments under pressure", "method": {"name": "r²SCAN, from cells of slightly less and more volume with the shape and atoms relaxed, at 0 K", "program": "dft", "known_error": "In our tests of r²SCAN on three strongly magnetic metals, the net moment's fall with pressure was within 12% of the measured one in two of them, but three times too small in YFe₂, and in 29 crystals whose d ln m/d ln V was 1 or more, another meta-GGA found no magnetic order in half, and typically differed by a factor of two in the rest."}, "notes": ["The values leave out spin–orbit coupling.", "The remaining notes are on the crystal's structure and ground state.", "r²SCAN can give a metal moments that are too large, or that the real one lacks, and can choose the wrong order."], "caution": "The crystal's structure or ground state is in some doubt; see the notes after the results.", "structure": {"cell": {"a": 5.189, "c": 8.353}, "sites": [["Sc", "1a", 0, 0, 0], ["Hf", "1a", 0, 0, 0.3742], ["Hf", "1b", "1/3", "2/3", 0.5001], ["Hf", "1b", "1/3", "2/3", 0.8645], ["Zn", "1c", "2/3", "1/3", 0.4331], ["Zn", "1c", "2/3", "1/3", 0.9335], ["Zn", "3d", 0.495, 0.505, 0.1847], ["Zn", "3d", 0.8376, 0.1624, 0.684]], "relaxed_in": "r²SCAN", "starting_structure": "a calculated one from the Alexandria database"}, "values": {"log_moment_slope_with_log_volume": 0.49, "hydrostatic_bulk_modulus_GPa": 113}, "ground_state": {"method": "r²SCAN", "program": "dft", "energy_above_hull_meV_per_atom": 26, "magnetic_order": "ferromagnetic", "kind_of_order_is_decided_in_this_method": false}, "notes_on_the_results": {"notes": ["With 2% less and more volume (steps of 0.02 in ln V), and the shape and atoms relaxed, in the same magnetic order, the pressure changes by +2.35 and −2.15 GPa, which is a bulk modulus of 113 GPa. Each 1% of volume changes a by 0.33% and c by 0.34%.", "The integral of the spin density's size, which is 0.33 μB per atom, changes by −1.00% when squeezed and by +0.96% when stretched, so d ln m/d ln V is 0.49. The net moment changes by −0.030 and +0.028 μB per formula unit.", "The remaining notes are on the crystal's structure and ground state.", "The magnetic order is undecided, since the lowest states are too close to rank with confidence."]}, "run_times": {"this_property": ["r²SCAN relaxation in a fixed cell, 5 runs (12 atoms, 576 k-points, spin-polarised): from 24 s (1 step) to 1.9 min (3 steps) on 16 vCPUs, summing to 5.7 min."]}}